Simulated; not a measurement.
{"material": "amorphous In₂O₃", "defect": "B in place of In", "method": "These results are calculated by density functional theory, in the hybrid HSE06 unless a key names another functional. The film is modelled by 6 periodic cells, with no surface, which were chosen from 8 for a low energy and a wide gap. First the learned potential PET-MAD-S 1.6 quenched them from the melt at about 60 K/ps, with springs to keep hot anions from pairing. r²SCAN then aged each by keeping whichever of over 100 local disturbances lowered it, and r²SCAN+rVV10 relaxed it to zero stress. Plain r²SCAN then relaxed its atoms once more. Each site is a random In atom of a cell. The film only relaxes about the defect, and isn't melted or annealed with it, so an impurity that was there during growth may be bonded otherwise. Our plane-wave PAW DFT code relaxed each charge at fixed volume and spin, first in r²SCAN (500 eV) from distorted starts and from the neighbouring charges' structures, and then in HSE06 (450 eV) from the best of those, at the k-point (¼, ¼, ¼), with Γ too for the band edges. Spin–orbit coupling and zero-point motion are left out. Charged cells have Kumagai and Oba's correction, and vertical levels that of Gake et al., both in our own code, with the film's dielectric constants from perturbation theory in r²SCAN, at Γ in one to three of its cells.", "known_error": "In our tests, mostly on vacancies, H and main-group guests in oxides and nitrides, a site's thermodynamic level in HSE06 moved by 0.05 eV in VASP at the same structures (root mean square), by 0.2 in a cell four times as large, and by 0.2 with 60% more starts, which moved a mean of six sites by 0.1. Most hardly moved, and a few by 1 eV or more. Those starts moved HSE06's vertical levels by 0.4 eV, and formation energies in both HSE06 and r²SCAN by 0.2, apart from two sites in Si₃N₄. Where we compared them, HSE06's gaps of such cells lay from about 1.5 eV under measured ones (SiO₂ and AlN) to about 1 over (Nb₂O₅), so whether a level near an edge is in a real film's gap isn't settled.", "check_against_measurements": "In HSE06, eleven vertical levels in amorphous oxides were 0.9 eV from measured absorption, photoemission and detrapping energies (root mean square), which misses our bar of 0.6, though an absorption also has the attraction that these leave out. The error in a change was 1.2 eV, against 2.1 for predicting none. HSE06's thermodynamic levels in two silicate glasses failed against redox potentials in melts: under 80% of pairs were in order, and changes were worse than predicting none. A melt compensates each charge and these cells don't, and the errors follow the defect's charge, by about 1 eV for each unit.", "definitions": "A level is the Fermi level at which two relaxed charges are equal in energy, whatever barrier lies between them. A vertical level keeps the atoms of its first charge, and has no attraction between electron and hole. Each method's edges are its own highest filled and lowest empty levels of the same cell with nothing added. They can be tail states, and they and the film's own traps can lie on the miscoordinated atoms that a fast quench leaves. U is the level at which a charge gains an electron less that at which it loses one. It is given only at sites where every carrier is on or beside the defect, and the spin on the B changes in both steps with no bond between anions made or broken, so its mean needn't be the difference of the mean levels. A carrier counts as spread if under about half of it lies in a sphere of 15 atoms' volume. So small a cell can't hold a shallow, hydrogen-like state. A state with no unpaired electron is spin-restricted. Each method has its own state of each charge, which is the lowest that it found, except that one with a spread carrier has to be 0.7 eV lower to count, and one with a carrier trapped elsewhere 0.5 eV. Charges that weren't tried can be lower, as the film itself can trap further carriers. A bond is any contact within 0.45 Å of the covalent radii's sum that no third atom bridges at over 80°. Formation energies have the Fermi level at the method's own valence edge, and exchange atoms with α-rhombohedral B and tetragonal In. They leave out what the glass itself gained, where undoing the defect shows a gain. If the B held all the change, its formal valence would be the charge plus 3. An atom's spin or share is that in its Voronoi cell.", "charges_tried": ["+1", "0", "−1"], "site": "3 of 6", "place_angstrom": [0.47, 8.95, 3.51], "bonds_of_the_In_that_was_there_in_r2scan": "O at 2.07, O at 2.08, O at 2.14, O at 2.14, O at 2.29, O at 2.32 Å", "the_host_cells_atoms_by_number_of_bonds_in_r2scan": {"In": {"5": 12, "6": 27, "7": 3}, "O": {"3": 9, "4": 54}}, "structure_before_relaxing_made_from_the_r2scan_host": {"lattice_angstrom": [[11.157, -0.24, 0.018], [-0.244, 11.034, -0.193], [0.017, -0.194, 11.084]], "positions_angstrom": {"In1": [3.55, 8.64, 10.26], "In2": [1.09, 5.48, 7.4], "In3": [9.21, 4.5, 9.95], "In4": [7.95, 6.46, 6.85], "In5": [1.01, 10.67, 9.83], "In6": [0.74, 6.39, 1.38], "In7": [0.86, 4.03, 4.41], "In8": [8.56, 1.21, 9.35], "In9": [11.67, 1.39, 7.48], "In10": [6.11, 6.5, 10.21], "In11": [6.25, 3.25, 8.93], "In12": [3.61, 3.58, 2.26], "In13": [5.99, 6.28, 3.59], "In14": [4.14, 3.35, 5.49], "In15": [9.55, 10.64, 0.84], "In16": [5.46, 0.88, 3.47], "In17": [9.49, 3.65, 6.98], "In18": [9.84, 6.18, 4.03], "In19": [6.58, 3.97, 1.04], "In20": [2.51, 0.36, 5.22], "In21": [7.52, 0.49, 6.23], "In22": [6.46, 9.7, 0.56], "In23": [8.75, 7.3, 1.02], "In24": [5.17, 8.95, 5.55], "In25": [7.95, 8.87, 3.91], "In26": [1.12, 2.9, 10.88], "In27": [4.37, 0.89, 0.36], "In28": [7.74, 9.24, 8.67], "In29": [1.61, 0.7, 2.09], "In30": [5.0, 0.0, 8.32], "In31": [10.63, 7.41, 9.22], "In32": [3.22, 5.49, 10.63], "In33": [4.6, 6.03, 7.37], "In34": [2.7, 6.57, 4.72], "In35": [7.37, 3.56, 4.64], "In36": [2.17, 9.01, 7.15], "In37": [3.51, 8.71, 2.14], "In38": [9.76, 3.06, 2.04], "In39": [10.11, 0.87, 4.12], "In40": [3.2, 2.87, 8.47], "In41": [10.21, 9.56, 6.38], "O42": [4.48, 7.74, 3.77], "O43": [10.48, 7.41, 2.28], "O44": [2.34, 7.29, 11.41], "O45": [11.59, 2.15, 3.17], "O46": [0.45, 10.48, 7.79], "O47": [2.77, 2.06, 6.6], "O48": [2.87, 4.49, 3.97], "O49": [7.67, 5.64, 0.16], "O50": [9.03, -0.25, 7.83], "O51": [0.63, 6.06, 5.23], "O52": [3.76, 10.48, 6.22], "O53": [8.0, 10.67, 10.46], "O54": [8.98, 1.17, 2.35], "O55": [1.64, 1.67, 9.26], "O56": [5.71, 4.85, 5.12], "O57": [0.26, 1.12, 0.41], "O58": [8.79, 10.46, 4.99], "O59": [6.82, 1.4, 8.03], "O60": [1.27, 7.44, 8.21], "O61": [9.19, 7.98, 7.71], "O62": [7.86, 4.43, 8.14], "O63": [9.8, 8.12, 4.79], "O64": [3.57, 1.82, 3.9], "O65": [5.04, 8.04, 0.63], "O66": [2.92, 9.96, 8.8], "O67": [5.2, 10.19, 10.09], "O68": [8.83, 2.22, 5.49], "O69": [5.4, 2.26, 1.7], "O70": [1.91, 7.46, 2.98], "O71": [3.68, 7.68, 6.34], "O72": [5.12, 5.07, 2.12], "O73": [2.73, 2.16, 1.0], "O74": [2.94, 5.16, 6.44], "O75": [2.05, 4.72, 1.01], "O76": [7.92, 3.87, 2.69], "O77": [4.59, 1.72, 9.54], "O78": [6.85, 7.59, 5.31], "O79": [4.83, 3.87, 7.57], "O80": [2.47, 10.46, 0.33], "O81": [7.9, 6.83, 2.96], "O82": [4.1, 6.83, 9.28], "O83": [-0.35, 10.62, 2.59], "O84": [10.3, 5.34, 8.24], "O85": [6.23, 9.78, 7.26], "O86": [6.24, 10.34, 4.36], "O87": [10.07, 2.36, 8.57], "O88": [10.81, 4.73, 2.88], "O89": [7.68, 2.82, 10.48], "O90": [2.0, 4.4, 9.26], "O91": [10.4, 3.61, 0.18], "O92": [8.73, 5.08, 5.48], "O93": [10.6, 9.11, 10.46], "O94": [0.36, 3.59, 6.43], "O95": [6.38, 6.82, 8.09], "O96": [7.57, 8.02, 10.38], "O97": [6.04, 2.02, 5.14], "O98": [8.12, 9.28, 1.8], "O99": [5.14, -0.52, 1.96], "O100": [1.11, 9.32, 5.44], "O101": [5.18, 4.52, 10.42], "O102": [0.42, 0.77, 5.58], "O103": [10.32, 6.18, 10.9], "O104": [2.32, 10.29, 3.16], "B105": [0.47, 8.95, 3.51]}}, "gap_in_hse06_ev": 2.2, "gap_in_r2scan_ev": 1.2, "levels": [{"charges": "+1/0", "above_valence_edge_in_hse06_ev": 0.97, "below_conduction_edge_in_hse06_ev": 1.22, "above_valence_edge_in_r2scan_ev": 0.37, "notes_on_hse06": ["Here a carrier lies mainly on the film's atoms beyond the defect's first neighbours at charge +1, in a trap that the film has anyway or that the defect made."]}, {"charges": "0/−1", "above_valence_edge_in_hse06_ev": null, "below_conduction_edge_in_hse06_ev": null, "notes_on_hse06": ["Here there is no value, as a carrier is spread over the cell at charge −1."]}], "states_in_hse06": [{"charge": "+1", "unpaired_electrons": 1, "carriers": "some trapped elsewhere in the film", "lowest_of_the_charges_tried_at_fermi_levels": "below 0.97 eV", "formation_energy_in_r2scan_ev": -2.71, "correction_included_in_hse06_ev": -0.07, "bonds_of_the_added_B": "O at 1.37, O at 1.37, O at 1.40 Å", "atoms_with_most_spin": [{"atom": "O62", "spin": 0.61, "from_the_added_atom_angstrom": 7.9, "bonds": "In at 2.16, In at 2.24, In at 2.30 Å"}, {"atom": "O95", "spin": 0.36, "from_the_added_atom_angstrom": 7.7, "bonds": "In at 2.09, In at 2.17, In at 2.25 Å"}], "other_minima": [{"uncorrected_energy_over_this_in_hse06_ev": 0.24, "unpaired_electrons": 1}, {"uncorrected_energy_over_this_in_hse06_ev": 0.38, "unpaired_electrons": 1}], "unpaired_electrons_tried_in_either_method": [1], "starts": {"HSE06": 3, "r²SCAN": 15}, "largest_force_ev_per_angstrom": 0.044, "relaxed_positions_of_atoms_that_moved_over_0.15_angstrom": {"In1": [3.6, 8.57, 10.42], "In2": [1.08, 5.36, 7.19], "In4": [8.11, 6.87, 6.56], "In6": [0.96, 6.36, 1.44], "In7": [1.12, 4.19, 4.24], "In8": [8.44, 1.37, 9.46], "In9": [11.17, 1.16, 7.58], "In11": [6.02, 3.26, 8.98], "In12": [3.47, 4.03, 2.04], "In13": [5.85, 6.51, 3.56], "In14": [4.1, 3.5, 5.46], "In15": [9.69, 10.59, 0.9], "In17": [9.47, 3.78, 6.9], "In20": [2.49, 0.17, 5.51], "In21": [7.68, 0.41, 6.36], "In24": [5.2, 9.1, 5.61], "In28": [8.19, 9.38, 8.78], "In29": [1.73, 0.89, 2.24], "In30": [5.19, -0.03, 8.43], "In31": [10.79, 7.26, 9.26], "In32": [3.09, 5.51, 10.14], "In33": [4.7, 5.99, 7.08], "In34": [2.4, 7.16, 4.59], "In35": [7.27, 3.7, 4.65], "In36": [2.31, 8.87, 7.33], "In37": [3.66, 9.33, 2.26], "In39": [10.1, 1.01, 4.31], "In40": [3.02, 2.65, 8.29], "In41": [10.55, 9.3, 6.12], "O42": [4.35, 8.06, 3.75], "O43": [10.71, 7.64, 2.34], "O44": [2.16, 7.16, 11.04], "O46": [0.52, 10.25, 7.73], "O47": [2.92, 1.98, 6.39], "O48": [2.27, 5.72, 3.03], "O50": [9.27, 0.04, 7.91], "O52": [3.84, 10.44, 6.53], "O53": [8.16, 10.73, 10.48], "O54": [9.17, 1.02, 2.44], "O55": [1.39, 1.57, 9.15], "O56": [5.66, 5.09, 5.14], "O57": [0.41, 0.97, 0.48], "O58": [8.95, 10.38, 5.01], "O60": [1.34, 7.24, 8.13], "O61": [9.39, 8.06, 7.76], "O62": [7.74, 4.32, 8.23], "O63": [9.46, 7.85, 5.08], "O64": [2.92, 3.14, 3.8], "O66": [2.84, 9.88, 9.05], "O67": [5.23, 10.33, 10.17], "O69": [5.28, 2.39, 1.76], "O70": [1.75, 8.48, 2.71], "O74": [2.89, 5.23, 6.0], "O75": [1.99, 4.68, 0.58], "O78": [6.73, 7.75, 5.17], "O79": [4.64, 3.91, 7.58], "O80": [2.7, 10.45, 0.65], "O82": [4.29, 6.94, 9.09], "O83": [0.1, 10.24, 2.47], "O85": [6.52, 9.74, 7.38], "O86": [6.31, 10.55, 4.51], "O87": [9.88, 2.56, 8.57], "O88": [10.75, 4.77, 2.74], "O89": [7.44, 2.82, 10.52], "O90": [1.94, 4.31, 8.9], "O91": [10.24, 3.31, 0.11], "O94": [0.27, 3.55, 6.24], "O95": [6.67, 6.27, 7.94], "O97": [5.79, 2.29, 4.98], "O99": [5.52, -0.38, 1.98], "O100": [1.47, 9.09, 5.4], "O102": [0.41, 0.6, 5.66], "O104": [3.08, 11.22, 3.4], "B105": [0.47, 8.92, 2.52]}}, {"charge": "0", "unpaired_electrons": 0, "lowest_of_the_charges_tried_at_fermi_levels": "above 0.97 eV", "formation_energy_in_r2scan_ev": -2.34, "bonds_of_the_added_B": "O at 1.37, O at 1.37, O at 1.40 Å", "unpaired_electrons_tried_in_either_method": [0], "starts": {"HSE06": 1, "r²SCAN": 11}, "largest_force_ev_per_angstrom": 0.038, "relaxed_positions_of_atoms_that_moved_over_0.15_angstrom": {"In1": [3.65, 8.55, 10.4], "In2": [1.06, 5.37, 7.15], "In4": [8.07, 6.84, 6.53], "In5": [1.12, 10.53, 9.98], "In6": [0.95, 6.39, 1.42], "In7": [1.11, 4.23, 4.22], "In8": [8.44, 1.42, 9.46], "In9": [11.17, 0.89, 7.73], "In10": [6.23, 6.36, 9.9], "In11": [6.04, 3.19, 8.97], "In12": [3.45, 4.03, 2.02], "In13": [5.81, 6.52, 3.51], "In14": [4.09, 3.5, 5.45], "In16": [5.42, 1.03, 3.49], "In20": [2.47, 0.19, 5.48], "In21": [7.65, 0.39, 6.34], "In26": [1.02, 2.79, 10.77], "In27": [4.44, 1.07, 0.38], "In28": [8.06, 9.36, 8.75], "In29": [1.71, 0.94, 2.23], "In30": [5.14, -0.06, 8.42], "In31": [10.79, 7.31, 9.25], "In32": [3.08, 5.49, 10.13], "In33": [4.67, 5.99, 7.04], "In34": [2.38, 7.21, 4.54], "In35": [7.27, 3.7, 4.66], "In36": [2.28, 8.87, 7.31], "In37": [3.66, 9.35, 2.22], "In39": [10.11, 1.01, 4.35], "In40": [3.01, 2.64, 8.27], "In41": [10.52, 9.25, 6.11], "O42": [4.32, 8.08, 3.75], "O43": [10.7, 7.65, 2.35], "O44": [2.16, 7.16, 11.03], "O46": [0.45, 10.11, 7.82], "O47": [2.91, 1.98, 6.37], "O48": [2.27, 5.73, 3.01], "O50": [9.18, -0.02, 7.91], "O51": [0.55, 6.24, 5.12], "O52": [3.8, 10.44, 6.49], "O53": [8.16, 10.69, 10.45], "O54": [9.16, 1.0, 2.47], "O55": [1.49, 1.47, 9.19], "O56": [5.64, 5.08, 5.08], "O57": [0.37, 1.01, 0.5], "O58": [8.95, 10.36, 5.0], "O60": [1.34, 7.22, 8.13], "O61": [9.33, 8.04, 7.78], "O62": [7.93, 3.96, 8.44], "O63": [9.41, 7.83, 5.09], "O64": [2.9, 3.15, 3.79], "O65": [4.97, 8.25, 0.83], "O66": [2.87, 9.84, 9.02], "O68": [8.67, 2.18, 5.54], "O69": [5.17, 2.46, 1.84], "O70": [1.75, 8.5, 2.68], "O72": [5.17, 5.24, 2.08], "O74": [2.88, 5.22, 6.0], "O75": [1.94, 4.68, 0.56], "O76": [7.88, 3.72, 2.7], "O77": [4.43, 1.69, 9.46], "O78": [6.71, 7.75, 5.09], "O79": [4.66, 3.9, 7.57], "O80": [2.65, 10.51, 0.6], "O82": [4.29, 6.92, 9.13], "O83": [0.08, 10.25, 2.48], "O85": [6.45, 9.69, 7.34], "O86": [6.28, 10.55, 4.49], "O88": [10.73, 4.76, 2.73], "O89": [7.12, 2.46, 10.67], "O90": [1.91, 4.27, 8.9], "O91": [10.18, 3.29, 0.1], "O94": [0.23, 3.68, 6.12], "O95": [6.56, 6.43, 7.82], "O97": [5.79, 2.29, 5.01], "O99": [5.49, -0.25, 1.94], "O100": [1.43, 9.13, 5.39], "O102": [0.4, 0.58, 5.73], "O104": [3.06, 11.23, 3.38], "B105": [0.46, 8.94, 2.51]}}, {"charge": "−1", "unpaired_electrons": 1, "carriers": "some spread over the cell", "bonds_of_the_added_B": "O at 1.37, O at 1.37, O at 1.40 Å", "atoms_with_most_spin": [{"atom": "In25", "spin": 0.02, "from_the_added_atom_angstrom": 3.9, "bonds": "O at 2.08, O at 2.13, O at 2.15, O at 2.21, O at 2.32, O at 2.42 Å"}], "unpaired_electrons_tried_in_either_method": [1], "starts": {"HSE06": 2, "r²SCAN": 16}, "largest_force_ev_per_angstrom": 0.012, "relaxed_positions_of_atoms_that_moved_over_0.15_angstrom": {"In1": [3.66, 8.55, 10.41], "In2": [1.05, 5.38, 7.16], "In4": [8.08, 6.85, 6.55], "In5": [1.14, 10.54, 10.01], "In6": [0.95, 6.4, 1.43], "In7": [1.11, 4.23, 4.23], "In8": [8.44, 1.47, 9.47], "In9": [11.17, 0.88, 7.74], "In10": [6.22, 6.37, 9.94], "In11": [6.02, 3.19, 8.99], "In12": [3.45, 4.04, 2.02], "In13": [5.82, 6.53, 3.52], "In14": [4.09, 3.5, 5.45], "In16": [5.42, 1.03, 3.51], "In20": [2.47, 0.19, 5.48], "In21": [7.64, 0.4, 6.36], "In24": [5.18, 9.09, 5.6], "In26": [1.01, 2.79, 10.77], "In27": [4.47, 1.09, 0.39], "In28": [8.06, 9.38, 8.76], "In29": [1.72, 0.95, 2.24], "In30": [5.14, -0.06, 8.43], "In31": [10.79, 7.34, 9.25], "In32": [3.07, 5.49, 10.13], "In33": [4.68, 5.99, 7.05], "In34": [2.39, 7.21, 4.55], "In35": [7.27, 3.7, 4.68], "In36": [2.29, 8.86, 7.32], "In37": [3.67, 9.36, 2.22], "In39": [10.11, 1.01, 4.37], "In40": [3.0, 2.65, 8.27], "In41": [10.53, 9.24, 6.12], "O42": [4.32, 8.08, 3.76], "O43": [10.71, 7.66, 2.37], "O44": [2.17, 7.17, 11.04], "O46": [0.45, 10.1, 7.83], "O47": [2.91, 1.99, 6.37], "O48": [2.27, 5.73, 3.01], "O50": [9.18, 0.01, 7.92], "O51": [0.55, 6.25, 5.13], "O52": [3.8, 10.44, 6.49], "O53": [8.17, 10.72, 10.46], "O54": [9.16, 1.0, 2.49], "O55": [1.5, 1.46, 9.2], "O56": [5.63, 5.09, 5.09], "O57": [0.37, 1.02, 0.52], "O58": [8.95, 10.36, 5.02], "O60": [1.34, 7.22, 8.14], "O61": [9.33, 8.06, 7.79], "O62": [7.95, 3.87, 8.49], "O63": [9.41, 7.82, 5.1], "O64": [2.9, 3.15, 3.8], "O65": [4.99, 8.25, 0.83], "O66": [2.89, 9.84, 9.02], "O68": [8.67, 2.18, 5.55], "O69": [5.17, 2.46, 1.87], "O70": [1.76, 8.51, 2.69], "O72": [5.17, 5.24, 2.09], "O74": [2.88, 5.22, 6.0], "O75": [1.93, 4.69, 0.56], "O76": [7.89, 3.73, 2.72], "O77": [4.41, 1.69, 9.47], "O78": [6.71, 7.74, 5.12], "O79": [4.65, 3.91, 7.58], "O80": [2.66, 10.51, 0.61], "O82": [4.29, 6.92, 9.13], "O83": [0.09, 10.26, 2.49], "O85": [6.45, 9.69, 7.35], "O86": [6.29, 10.55, 4.49], "O88": [10.73, 4.77, 2.73], "O89": [7.06, 2.42, 10.71], "O90": [1.9, 4.28, 8.9], "O91": [10.16, 3.29, 0.11], "O94": [0.24, 3.68, 6.13], "O95": [6.58, 6.38, 7.85], "O97": [5.79, 2.29, 5.03], "O99": [5.5, -0.25, 1.95], "O100": [1.43, 9.12, 5.4], "O102": [0.4, 0.58, 5.74], "O104": [3.07, 11.23, 3.39], "B105": [0.47, 8.94, 2.52]}}]}